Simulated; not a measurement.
{"formula": "NaScTe4", "space_group": "P4/nbm", "property": "band gap", "method": {"name": "HSE06, without phonons or spin–orbit coupling, but for the values that name the coupling", "program": "dft", "known_error": "In our tests on 27 semiconductors to which it gave under 1 eV, HSE06 missed the measured gap by 0.2 eV on average."}, "notes": ["The change that spin–orbit coupling makes to the gap is from HSE06 made self-consistent with it."], "values": {"band_gap_eV": 0.33, "gap_type": "indirect", "valence_top_at": "Γ", "conduction_bottom_at": "M", "least_direct_gap_eV": 1.26, "least_direct_gap_at": "Γ", "band_gap_with_spin_orbit_eV": 0.29, "least_direct_gap_with_spin_orbit_eV": 1.21}, "structure": {"origin_choice": 2, "cell": {"a": 6.64, "c": 7.82}, "sites": [["Na", "2a", 0.25, 0.25, 0], ["Sc", "2b", 0.25, 0.25, 0.5], ["Te", "8m", 0.1008, 0.8992, 0.2766]], "relaxed_in": "r²SCAN+rVV10", "starting_structure": "a calculated one from the Alexandria database"}, "ground_state": {"method": "r²SCAN+rVV10", "program": "dft", "energy_above_hull_meV_per_atom": 55, "band_gap_eV": 0.06, "band_gap_with_spin_orbit_eV": 0.0, "magnetic_order": "none"}, "notes_on_the_results": {"notes": ["The remaining notes are on the crystal's structure and ground state.", "Spin–orbit coupling takes the ground state's density of states at the Fermi level from 0.00 to 0.10 per eV per atom."]}, "run_times": {"this_property": ["HSE06 single point with band energies, 2 runs (12 atoms): 34 s (3×3×3 k-mesh, bands at 1 k-point) and 42 s (54 k-points, bands at 6 k-points) on 16 vCPUs (Intel Xeon).", "HSE06+SOC single point with band energies (12 atoms, 3×3×3 k-mesh, bands at 1 k-point): 2.9 min on 16 vCPUs (Intel Xeon).", "Together these used 66 vCPU-minutes."]}}